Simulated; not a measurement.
{"formula": "Cs3AmSb2O6", "space_group": "P-3m1", "property": "orbital make-up of the electronic states", "method": {"name": "r²SCAN, with Löwdin's projections of the states", "program": "our DFT code", "known_error": "In our tests on 61 crystals, our DFT code and VASP agreed within 0.05 eV on a centre and 1 point on a share nine times in ten, but another choice of orbitals often changes a share by 10 to 60% of itself, and typically moves a centre by 0.1 eV, or by 0.3 for an early metal's d and 0.7 for a metal's p."}, "notes": ["Our DFT code projects the states on free atoms' orbitals, made orthogonal by Löwdin's method, and our own script averages over energy, so counts and shares are approximate.", "A shell's centre is the mean energy of the middle 80% of its filled states, over all its element's atoms, and its marks are the means around their 10% and 90% points. Its count includes its share of the bonds, so a formally empty shell has one too.", "What a shell has below the lowest energy that is counted, as in the 2s bands of N, O and F, is left out, so its count can be short.", "Energies are from the valence-band top, and states are counted down to −12 eV, or −17 for Cs 5p and Sb 5s. A shell may have gaps between its marks, so its centre is a mean and needn't be a level. Weight in a distant band can pull a mark far out, and the centre too.", "In reality the 5f states of Am are much changed by spin–orbit coupling and by correlation, which are left out, so their figures are only a rough guide.", "The shares of the highest filled and the lowest empty state are means over any states that are degenerate with them. Those within 0.3 eV can differ, since a flatter band nearby can outweigh that state.", "The rest of the states lies in shells that aren't named, such as most elements' outer s, or in no orbital, as between the atoms. Most metals' empty p shells aren't projected on, so their neighbours' counts and shares take in part of that weight.", "The empty d shell of Cs isn't projected on, so the other atoms' shares take in part of that weight.", "The d shell of Am is wide enough to take in part of the neighbours' states, so its weight in the filled states can be too high.", "These states are calculated without spin–orbit coupling, which would split Cs 5p and Sb 5p.", "The remaining notes are on the crystal's structure and ground state.", "Nearly all the compounds of Am from which the hull is built are copies of like elements' compounds, so a missing competing phase is likelier than usual.", "A partly filled 5f shell has several states in r²SCAN, and a calculation can end in one that is up to 0.1 eV per atom above the lowest, with another gap and another ranking of the magnetic orders. In our tests against measurement, r²SCAN bound trivalent americium too weakly, by about 0.8 eV for each Am atom, and tetravalent by 0.4. So it can make americium divalent where it really isn't.", "The ground state's moments on americium are the spins alone, without the orbital moments that spin–orbit coupling brings. In trivalent americium, the usual kind, the orbital moment cancels the spin, so americium may really have no moment.", "r²SCAN puts the filled 5f levels of americium too high and the empty ones too low, so the real gap may be much wider than r²SCAN's, as it was by 1.5 to 2 eV in our tests of three dioxides.", "The ground state's two gaps alone don't show whether spin–orbit coupling has inverted the bands.", "With spin–orbit coupling a gap in r²SCAN is usually too narrow, unless the bands are inverted, so it needn't be nearer the real one than the gap without.", "r²SCAN can choose the wrong magnetic order, or give one to a crystal that really has none."], "caution": "The crystal's structure or ground state is in some doubt; see the notes after the results.", "structure": {"cell": {"a": 6.358, "c": 7.9}, "sites": [["Cs", "1a", 0, 0, 0], ["Cs", "2d", "1/3", "2/3", 0.3286], ["Am", "1b", 0, 0, 0.5], ["Sb", "2d", "1/3", "2/3", 0.7849], ["O", "6i", 0.1765, 0.8235, 0.6717]], "relaxed_in": "r²SCAN", "starting_structure": "a guess, made by putting other elements into another crystal's structure, with its cell estimated from like compounds, by learned potentials and a fit to DFT's volumes"}, "values": {"filled_shells": {"Cs 5p": {"electrons_per_atom": 5.9, "centre_eV": -8.76, "lower_mark_eV": -9.4, "upper_mark_eV": -7.9}, "Am 6d": {"electrons_per_atom": 1.3, "centre_eV": -4.31, "lower_mark_eV": -8.5, "upper_mark_eV": -2.4}, "Am 5f": {"electrons_per_atom": 6.2, "centre_eV": -0.62, "lower_mark_eV": -2.4, "upper_mark_eV": -0.1}, "Sb 5s": {"electrons_per_atom": 1.3, "centre_eV": -7.86, "lower_mark_eV": -9.3, "upper_mark_eV": -2.0}, "Sb 5p": {"electrons_per_atom": 1.8, "centre_eV": -4.36, "lower_mark_eV": -6.4, "upper_mark_eV": -1.9}, "O 2p": {"electrons_per_atom": 5.0, "centre_eV": -3.43, "lower_mark_eV": -6.2, "upper_mark_eV": -2.2}}, "shares_within_0.3_eV_of_the_valence_band_top_percent": {"Am 5f": 85, "O 2p": 9, "Sb 5p": 2, "the rest": 3}, "shares_within_0.3_eV_of_the_conduction_band_bottom_percent": {"Am 5f": 84, "O 2p": 7, "Sb 5p": 4, "the rest": 5}, "shares_of_the_highest_filled_state_percent": {"Am 5f": 84, "O 2p": 13, "the rest": 2}, "shares_of_the_lowest_empty_state_percent": {"Am 5f": 83, "Sb 5p": 6, "O 2p": 3, "the rest": 7}, "other_spins_edge_below_the_valence_band_top_eV": 1.58, "other_spins_edge_above_the_conduction_band_bottom_eV": 1.28, "top_and_bottom_have_opposite_spins": false}, "ground_state": {"method": "r²SCAN", "program": "our DFT code", "energy_above_hull_meV_per_atom": 0, "magnetic_order": "ferromagnetic", "kind_of_order_is_decided_in_this_method": false}, "notes_on_the_results": {"notes": ["The highest energy at which Cs 5p holds most of the states is −8.23 eV, and the next band begins 2.55 eV above that.", "The remaining notes are on the crystal's structure and ground state.", "The magnetic order is undecided, since the lowest states are too close to rank with confidence.", "The gap depends on the order: in r²SCAN and on the same k-points, another state, with opposed spins and no net moment, has a gap that is 0.05 eV wider."]}, "run_times": {"this_property": ["Our DFT code, r²SCAN single point with density of states (12 atoms, 144 k-points, 700-point k-mesh for the density of states, spin-polarised): 63 s on 16 vCPUs (Intel Xeon)."]}}